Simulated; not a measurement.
{"step": "Ru(EtCp)2* + H* → Ru(EtCp)* + EtCpH*", "covered_by": "H*, 20 in the cell, or 11.8 a nm²", "abbreviations": {"EtCpH": "1-ethylcyclopentadiene, C7H10", "EtCp": "ethylcyclopentadienyl, C7H9"}, "face": "Ru(10-15)", "about": "Part of a network of reactions for the thermal atomic layer deposition of Ru on itself. The slab was cut from the crystal at rev-vdW-DF2's lattice (a = 2.711, c = 4.276 Å), and is 7.2 Å thick, with its lowest 50% of atoms held. It has narrow (0001) terraces, between steps of both close-packed sorts. In rev-vdW-DF2's tests of this slab with Cl, CO and an adatom, a finer k-mesh than the energies' moved an energy of adsorption by up to 0.01 eV (0.6%), a wider cell (where the site was the same) by 0.01 eV (0.6%), and more held layers by 0.13 eV (7.0%), where the percentages are of those energies' mean size.", "method": "Plane-wave PAW DFT in our DFT code. rev-vdW-DF2 made the structures and vibrations, from starts that learned potentials proposed, and r²SCAN+rVV10, optB88-vdW and RPBE are single points on those structures. optB88-vdW is close kin to rev-vdW-DF2, so their agreement shows little. RPBE has no dispersion, so it binds large fragments too weakly, to the slab and to each other. A star marks what is adsorbed. Energies are electronic, with no zero-point energy unless they say so. PET-MAD ran with D3 dispersion. The slab is Ru100, with its lowest 50 atoms held, in a cell of 1.69 nm² by 25 Å, with a dipole correction. Its k-mesh is 2×2 shifted for structures and 2×2 shifted for energies, which are extrapolated from a Gaussian smearing of 0.2 eV. Each energy had a search for lower electronic states. rev-vdW-DF2's also tested for a magnet, and the other methods have spin only where it found one. In a bond or a structure the slab's atoms are marked (s) and the layer's (l), and z is from the slab's highest atom under the layer alone. Atoms count as bonded within 1.22 times the sum of their covalent radii plus 0.1 Å, and hollows of different stacking aren't told apart. Wavenumbers are with the slab held still, so by the reduced mass the stretch of a bond to one of its atoms is too low, by up to about half where that atom is much the lighter. The layer is held still too, so the stretch of a heavy atom's bond to one of its light atoms can be several times too low. The layer's copies are spectators, and whatever the equation names is added to them. Every structure has that same count, which stay whole on the slab but are arranged anew, and its energy is taken against the layer alone, as its own search arranged it, which needn't be the lowest way. What is added can squeeze the spectators into the rest of a small cell, which can cost more than on a wide face at this coverage. Only a metal atom that is added, bare or in a complex, may bond to spectators, and not if one of its ligands is their like. Any other bond to one counts as another species, and so as another step. Whether such a layer would form, or last at a process's temperature, isn't tested here. Each reactant and product is at its lowest found, in a cell of its own with the whole layer. But Ru(EtCp)2* was sought by landing the free molecule, so a lower form may lie behind a barrier. A path may pass through such a form, and the values still count from the given one.", "the_layer_alone_in_rev-vdW-DF2": {"copies_by_their_bonds": {"H to 3 Ru": 10, "H to 2 Ru": 10}}, "search": "The learned potential PET-MAD began 64 scans, tried tops in 96 further arrangements of the spectators, and refined the lowest. DFT tried 3 of its lowest paths, and a lower one may exist. Moves between sites, of the spectators too, are taken to be faster than the step.", "known_errors": ["Against 15 barriers of small molecules on Ru, Rh, Ir and NiAl, derived from measurements (three are those of functionals that match molecular beams, one of them RPBE), the mean absolute error was 0.41 eV (46% of the mean size) in rev-vdW-DF2, 0.50 (55%) in r²SCAN+rVV10, 0.35 (39%) in optB88-vdW and 0.16 (18%) in RPBE. On average rev-vdW-DF2 put the 7 from the gas 0.56 eV (77%) too low, the 5 splittings on the surface 0.29 eV (31%) too low and the 3 recombinations 0.28 eV (22%) too high. In rev-vdW-DF2, 29 differences between them of over 0.2 eV (0.87 on average) were 58% off, and 86% had the right sign. So rev-vdW-DF2 missed our pass mark (0.2 eV and 25%, with differences under 50% off and 85% right in sign). RPBE met it. Trends between faces are barely tested. No measured case had a halogen, a precursor or a large ligand, or was on Mo or a silicide.", "In all 26 whole reactions that were checked against tabulated enthalpies (of metal halides, carbonyls and RuO₄), all four methods put the way from the gaseous precursor to the film too far uphill, by a mean 1.6 to 1.9 eV a molecule (47% to 57% of the mean size). Their spread doesn't show this error, and how it's shared among the steps is unknown.", "That check is of clean faces. Among spectators only two values were checked, water's binding among O on Ru and CO's barrier to burning among O on Rh (with 0.44 of a layer, against the measured 0.5), and the mean absolute error was 0.18 eV (20% of the mean size) in rev-vdW-DF2, 0.33 (37%) in r²SCAN+rVV10, 0.18 (21%) in optB88-vdW and 0.27 (30%) in RPBE. These are too few for a pass.", "A lower arrangement may exist. A fragment that is no step's reactant has seldom had such a start.", "Of 161 random states and tops on covered faces, a search twice as long from another seed found one lower by over 0.1 eV for 29 (18%), by 1.12 eV at most, and only a higher one for 25. It found one for 1 of the 2 that had none.", "In 14 random cases with no spin in the narrower cells, VASP's r²SCAN+rVV10 gave the saddles' heights over their two ends within 0.008 eV of this program's on average (1.0% of their mean size), and 0.04 eV at worst."], "outcome": "The top is a saddle that was converged on DFT's forces, with a negative curvature along its mode. DFT relaxations from its two sides gave the structures before and after it. Those could stop at 0.05 eV/Å, so either may be a shelf and no true minimum. It's the highest point of a path of several stages, not all of which DFT followed.", "top_above_the_reactants_eV": {"covered": {"rev-vdW-DF2": 1.08, "r²SCAN+rVV10": 1.17, "optB88-vdW": 1.07, "RPBE": 1.13, "range": "0.10 eV, 9% of their mean size (0.10 eV without RPBE)"}, "clean": {"rev-vdW-DF2": 1.12, "r²SCAN+rVV10": 1.33, "optB88-vdW": 1.05, "RPBE": 0.99}}, "rates": {"about": "By transition-state theory, at kT/h over the highest in free energy of the top and the two sides, with no tunnelling, diffusion or count of equivalent paths. Where two fragments meet, a constant is per site, and is to be multiplied by both coverages. The adsorbate's atoms vibrate harmonically on a rigid slab, with imaginary modes and those under 50 cm⁻¹ raised to that, which understates the entropy of what is loosely bound. They leave out the layer's own vibrations and the entropy of its arrangements. The products apart have no energy here, so no rise to them is counted.", "°C": [200, 300, 400], "forward": {"rev-vdW-DF2_zero_point_change_to_the_top_eV": -0.05, "rev-vdW-DF2_prefactor_over_the_top_at_300_°C_per_s": "1.4e+13", "log10_rate_constant_per_s": {"rev-vdW-DF2": [2.1, 4.1, 5.5], "r²SCAN+rVV10": [1.2, 3.4, 4.9], "optB88-vdW": [2.3, 4.2, 5.6], "RPBE": [1.7, 3.7, 5.2], "range": [1.1, 0.8, 0.7], "range_without_RPBE": [1.1, 0.8, 0.7]}}}, "in_rev-vdW-DF2": {"apart": {"Ru(EtCp)2*": "Ru to 5 Ru; C to 1 Ru (×2); C to 2 Ru (×2); H to 1 Ru", "H*": "H to 2 Ru"}, "along_the_path": {"before": {"eV_against_the_top_on_the_structures_mesh": -0.29, "parting_Ru1–C28_Å": 2.17, "forming_C32–H34_Å": 2.11, "bonded": "Ru to 5 Ru; C to 1 Ru (×3); C to 2 Ru; H to 3 Ru"}, "top": {"eV_against_the_top_on_the_structures_mesh": 0.0, "parting_Ru1–C28_Å": 2.18, "forming_C32–H34_Å": 1.44, "bonded": "Ru to 5 Ru; C to 1 Ru (×3); C to 2 Ru; H to 1 Ru"}, "after": {"eV_against_the_top_on_the_structures_mesh": -0.07, "parting_Ru1–C28_Å": 2.17, "forming_C32–H34_Å": 1.17, "bonded": "Ru to 5 Ru; C to 1 Ru (×2); C to 2 Ru (×2); H to 1 Ru"}}, "at_the_top": {"bonds_to_the_slab_Å": {"Ru1–Ru(s)": [2.71, 2.71, 2.76, 2.76, 2.77], "C25–Ru(s)": [2.15], "C26–Ru(s)": [2.3, 2.39], "C30–Ru(s)": [2.2], "C32–Ru(s)": [2.28], "H34–Ru(s)": [1.77]}, "own_bonds_Å": {"C2–C6": 1.52, "Ru1–C9": 2.5, "C6–C9": 1.49, "Ru1–C10": 2.34, "C9–C10": 1.43, "Ru1–C12": 2.26, "C10–C12": 1.44, "Ru1–C14": 2.24, "C12–C14": 1.43, "Ru1–C16": 2.4, "C9–C16": 1.41, "C14–C16": 1.43, "C18–C22": 1.54, "C22–C25": 1.52, "C25–C26": 1.47, "Ru1–C28": 2.18, "C26–C28": 1.51, "C28–C30": 1.52, "C25–C32": 1.51, "C30–C32": 1.48}, "bader_charge_e": -0.37, "bader_charges_e": {"Ru1": 0.33, "C2": 0.03, "C6": 0.05, "C9": -0.04, "C10": -0.11, "C12": -0.14, "C14": -0.11, "C16": -0.09, "C18": 0.02, "C22": 0.06, "C25": -0.1, "C26": -0.2, "C28": -0.13, "C30": -0.19, "C32": -0.1}, "work_function_eV": {"the_layer_alone": 5.53, "with_it": 4.01}, "wavenumbers_cm-1": "751i 52 68 71 86 95 114 115 119 137 152 158 178 207 216 221 225 234 267 290 313 324 328 383 418 429 507 538 550 553 607 613 705 726 740 757 766 793 799 806 845 868 880 898 909 925 954 968 976 986 1004 1017 1024 1030 1034 1038 1053 1065 1087 1105 1154 1164 1172 1197 1203 1219 1226 1268 1281 1291 1295 1317 1338 1346 1354 1363 1374 1414 1443 1445 1445 1448 1463 1477 2598 2767 2884 2935 2938 2938 2950 2968 2974 2997 2999 3003 3012 3019 3057 3107 3129 3143", "to_the_nearest_spectators_Å": ["H13–H(l) 2.13", "H31–H(l) 2.31", "H7–H(l) 2.35"], "structure_Å": "Ru1 0.00 0.00 0.97; C2 -2.88 -2.29 3.51; H3 -3.63 -3.09 3.53; H4 -3.32 -1.43 2.98; H5 -2.67 -2.00 4.55; C6 -1.62 -2.78 2.80; H7 -1.91 -3.16 1.78; H8 -1.20 -3.67 3.30; C9 -0.53 -1.77 2.66; C10 0.74 -1.96 2.01; H11 1.05 -2.87 1.50; C12 1.59 -0.85 2.32; H13 2.68 -0.83 2.25; C14 0.80 0.10 3.06; H15 1.15 1.04 3.47; C16 -0.49 -0.50 3.26; H17 -1.31 -0.05 3.81; C18 -1.87 4.54 4.12; H19 -2.91 4.17 4.03; H20 -1.24 3.69 4.41; H21 -1.85 5.27 4.93; C22 -1.37 5.16 2.81; H23 -0.36 5.56 2.95; H24 -2.01 6.03 2.54; C25 -1.37 4.18 1.64; C26 -0.40 3.07 1.63; H27 0.37 3.10 2.41; C28 -1.16 1.77 1.52; H29 -1.32 1.47 2.57; C30 -2.56 2.14 1.07; H31 -3.34 1.53 1.58; C32 -2.71 3.60 1.28; H33 -3.57 3.91 1.87; H34 -3.07 4.42 0.16; Ru(s) 0.63 0.45 -1.63; Ru(s) -1.94 0.60 -0.90; Ru(s) -0.67 -1.79 -0.95; Ru(s) 1.22 2.30 0.05; Ru(s) 2.59 -0.04 -0.01; Ru(s) -0.04 4.69 0.04; Ru(s) -3.23 2.98 -0.85; H(l) 4.20 -0.78 0.75; H(l) -5.55 1.75 0.97; H(l) -1.45 -5.33 0.99"}}, "notes": ["Some of the clean face's values are from a cell of another width."], "doubts": ["Some of these results are doubtful; see the notes after them."], "notes_on_the_results": {"doubts": ["Ru(EtCp)2* has a ring that lies on the surface, and holds its Ru by only one carbon, so it's well on the way to splitting.", "In rev-vdW-DF2 1 of 6 starts of Ru(EtCp)2* didn't stay as they were. The lowest of those became Ru(EtCp)* + (EtCp)*, 0.60 eV below the given state, which may be short-lived.", "Ru(EtCp)2* on the clean face has a ring that lies on the slab, and holds its Ru by only one carbon, so it's well on the way to splitting.", "Past the top the new bond has formed, but the products are still joined. DFT didn't follow the rest of the way, so the barrier may be too low.", "On the clean face, past the top the new bond has formed, but the products are still joined. DFT didn't follow the rest of the way, so the barrier may be too low."]}, "run_times": ["a search for a fragment's layers with the learned potential PET-MAD (140 atoms): 1,670 s on 16 vCPUs (AMD EPYC).", "anneals by molecular dynamics, and relaxations with a learned potential, and not DFT (120 atoms): 63 s on one shared H100.", "relaxations with a learned potential, and not DFT (120 atoms): 1 s on one shared H100.", "rev-vdW-DF2 relaxation of a slab in our DFT code, 4 runs (120 atoms): 158 to 213 s each on 16 vCPUs (AMD EPYC).", "rev-vdW-DF2 single point on a slab in our DFT code, with a search for lower electronic states, 4 runs (120 to 154 atoms): 68 to 1,732 s each on 16 vCPUs (AMD EPYC, Intel Xeon).", "a search for a fragment's poses with the learned potential PET-MAD (133 atoms): 1,521 s on 16 vCPUs (AMD EPYC).", "a search for a step's saddles with the learned potential PET-MAD, 2 runs (134 to 154 atoms): 7,315 to 8,305 s each on 16 vCPUs (Intel Xeon).", "a search for a fragment's poses among spectators with the learned potential PET-MAD (153 atoms): 1,618 s on 16 vCPUs (AMD EPYC).", "rev-vdW-DF2 search for a saddle and its ends in our DFT code, with the learned potential PET-MAD choosing the steps (154 atoms): 5,137 s on 16 vCPUs (Intel Xeon).", "r²SCAN+rVV10 single point on a slab in our DFT code, with a search for lower electronic states, 2 runs (120 to 154 atoms): 316 to 395 s each on 16 vCPUs (AMD EPYC).", "optB88-vdW single point on a slab in our DFT code, with a search for lower electronic states, 2 runs (120 to 154 atoms): 85 to 135 s each on 16 vCPUs (AMD EPYC, Intel Xeon).", "RPBE single point on a slab in our DFT code, with a search for lower electronic states, 2 runs (120 to 154 atoms): 55 to 63 s each on 16 vCPUs (AMD EPYC).", "rev-vdW-DF2 force constants of an adsorbate by finite differences in our DFT code, 6 runs (154 atoms): 1,125 to 3,097 s each on 16 vCPUs (AMD EPYC, Intel Xeon)."]}